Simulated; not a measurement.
{"formula": "CsK3As2O5", "space_group": "Cm", "property": "relaxed structure and formation energy", "method": {"name": "r²SCAN", "program": "dft", "known_error": "On oxides and halides in our tests, it missed measured formation enthalpies by 0.07 eV per atom and volumes by 1% on average. Its competing phases and elements may have used any of our builds. Put on one zero, their energies agreed within 0.13 meV per atom in nine of ten, but about one magnetic run in fifty ended in another state."}, "notes": ["A learned potential took the relaxation's first steps, and DFT finished it. No distortion of lower symmetry was looked for, except any that an order of spins or orbitals brings, so the crystal may be unstable against one.", "The hull is built from a list of measured and predicted phases of these elements, in the same method. Most of those were relaxed by a learned potential and then loosely by DFT, which in a few left the potential's cell as it was.", "A label such as K1 counts that element's sites, in the structure's order.", "The formation energy is relative to bcc Cs, bcc K, black As (not its usual form) and O₂ molecules.", "Our list of phases has no other structure of this formula, so none was compared.", "The gap in r²SCAN is typically 20 to 30% too narrow, by our tests."], "structure": {"cell": {"a": 9.44, "b": 6.485, "c": 7.53, "beta": 99.82}, "sites": [["Cs", "2a", 0, 0, 0], ["K", "2a", 0.0001, 0, 0.5056], ["K", "2a", 0.3313, 0, 0.36], ["K", "2a", 0.6617, 0, 0.6523], ["As", "2a", 0.3678, 0, 0.8307], ["As", "2a", 0.6552, 0, 0.2053], ["O", "2a", 0.5564, 0, 0.9684], ["O", "4b", 0.0849, 0.2923, 0.3059], ["O", "4b", 0.3856, 0.2071, 0.691]], "relaxed_in": "r²SCAN", "before_relaxation": {"source": "a calculated one from the Open Quantum Materials Database", "space_group": "Cm", "cell": {"a": 9.377, "b": 6.471, "c": 7.519, "beta": 98.15}, "sites": [["Cs", "2a", 0, 0, 0], ["K", "2a", 0.0013, 0, 0.5093], ["K", "2a", 0.3319, 0, 0.361], ["K", "2a", 0.6592, 0, 0.6502], ["As", "2a", 0.3598, 0, 0.8354], ["As", "2a", 0.6572, 0, 0.1983], ["O", "2a", 0.5518, 0, 0.9649], ["O", "4b", 0.0879, 0.2883, 0.3061], ["O", "4b", 0.377, 0.2109, 0.692]]}}, "values": {"formation_energy_eV_per_atom": -1.704, "energy_above_hull_meV_per_atom": 43, "cohesive_energy_eV_per_atom": 3.81, "band_gap_eV": 3.55, "gap_is_direct": false, "least_direct_gap_eV": 3.6, "density_g_per_cm3": 3.51, "volume_Å3_per_atom": 20.65, "magnetic_order": "none", "dimensions_of_bonding": 3, "is_polar": true, "nearest_neighbours_Å": {"As–O": 1.73, "K–O": 2.63, "Cs–O": 2.99}, "neighbours": {"Cs": "6 O (2 at 2.99, 2 at 3.05 and 2 at 3.30 Å), 6 As at 3.63 to 3.90 Å and 4 K (1 at 3.72, 2 at 3.77 and 1 at 3.81 Å)", "K1": "4 O (2 at 2.63 and 2 at 2.69 Å), 2 K at 3.49 and 3.55 Å and 1 As at 3.63 Å [1 more As at 3.89 Å]", "K2": "6 O (2 at 2.80, 2 at 2.84 and 2 at 2.97 Å), 5 As at 3.45 to 4.06 Å, 4 K (1 at 3.49, 1 at 3.50 and 2 at 3.70 Å) and 1 Cs at 3.77 Å [1 more O at 3.92 Å]", "K3": "7 O at 2.73 to 2.99 Å and 2 As at 3.28 and 3.36 Å [2 more As at 3.90 Å]", "As1": "3 O (2 at 1.73 and 1 at 1.90 Å), 6 K at 3.28 to 4.06 Å and 3 Cs (2 at 3.63 and 1 at 3.90 Å)", "As2": "3 O (2 at 1.73 and 1 at 1.87 Å), 5 K at 3.36 to 3.74 Å and 3 Cs (2 at 3.78 and 1 at 3.83 Å)", "O1": "2 As at 1.87 and 1.90 Å (142° apart), 1 K at 2.73 Å and 2 Cs at 3.30 Å", "O2 and O3": "1 As at 1.73 Å, 4 K at 2.63 to 2.99 Å and 1 Cs at 2.99 to 3.05 Å"}, "lowest_mixture_of_other_formulas": [{"formula": "K3AsO4", "space_group": "Pnma", "share_of_atoms": 0.636, "formation_energy_eV_per_atom": -1.88, "structure_is_by_analogy": true}, {"formula": "Cs2KAsO4", "space_group": "P2_1/m", "share_of_atoms": 0.273, "formation_energy_eV_per_atom": -1.874, "structure_is_by_analogy": true}, {"formula": "Cs3As11", "space_group": "C2/c", "share_of_atoms": 0.053, "formation_energy_eV_per_atom": -0.385, "structure_is_from": "the Materials Project"}, {"formula": "Cs3As7", "space_group": "P4_1", "share_of_atoms": 0.038, "formation_energy_eV_per_atom": -0.508, "structure_is_by_analogy": true}], "energy_above_that_mixture_meV_per_atom": 43}, "notes_on_the_results": {"notes": ["Through its 3 O, each As shares a corner with 1 As (As–O–As 142°). That count leaves out Cs and K.", "The Cs₃As₇ in the mixture lies 5 meV per atom below a measured form, which is in space group Pbca (COD 7222739).", "No moments survive from a start with parallel spins.", "The band gap is indirect, from the zone-boundary point k = (1, 0, 0) to Γ. The least direct gap lies at Γ. Here k is in the reciprocal axes of the conventional cell."]}, "run_times": {"relaxation_and_ground_state": ["The learned potential PET-MAD, first guess at the structure, which DFT may not use (11 atoms): 17 s on 4 vCPUs (AMD EPYC).", "r²SCAN single point, 2 runs (11 atoms): 22 s (48 k-points, spin-polarised) and 45 s (192 k-points) on 4 vCPUs (Intel Xeon).", "r²SCAN relaxation (11 atoms, 48 k-points, 6 steps): 28 s on 4 vCPUs (Intel Xeon).", "r²SCAN single point with band energies (11 atoms, 48 k-points, bands at 106 k-points): 15 s on 16 vCPUs (Intel Xeon).", "r²SCAN single point with band energies (11 atoms, 48 k-points, bands at 18 k-points): 14 s on 4 vCPUs (Intel Xeon).", "Together these used 12 vCPU-minutes."]}}